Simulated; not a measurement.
{"formula": "NaPbF3", "space_group": "R3c", "property": "band gap", "method": {"name": "HSE06, without phonons or spin–orbit coupling, but for the values that name the coupling", "program": "dft", "known_error": "In our tests on ten halides of Tl or Pb, HSE06 without spin–orbit coupling missed the measured gap by 0.3 eV on average, either way."}, "notes": ["HSE06's band edges were sought on its k-mesh, at points where the ground state's bands lie at or near their edges, and where its own levels pointed to a narrower gap. So a place that symmetry doesn't fix is usually taken from those bands, and is only rough.", "The change that spin–orbit coupling makes to the gap is from HSE06 made self-consistent with it.", "In our tests on five halides of Tl or Pb, HSE06's gap with the coupling was 0.4 to 1.0 eV narrower than the measured one.", "Coordinates of k are in the reciprocal axes of the conventional cell."], "structure": {"cell": {"a": 6.106, "c": 14.682}, "sites": [["Na", "6a", 0, 0, 0], ["Pb", "6a", 0, 0, 0.2235], ["F", "18b", 0.0455, 0.2927, 0.1087]], "relaxed_in": "r²SCAN", "starting_structure": "a calculated one, made by putting other elements into a structure from the Materials Project or the Crystallography Open Database and relaxing it with the learned potential PET-OMat"}, "values": {"band_gap_eV": 5.74, "gap_type": "indirect", "valence_top_at": "near k = (0, 0, 0.86)", "conduction_bottom_at": "zone-boundary point k = (0, 0.5, 1)", "least_direct_gap_eV": 5.78, "least_direct_gap_at": "zone-boundary point k = (0, 0.5, 1)", "band_gap_with_spin_orbit_eV": 5.39, "least_direct_gap_with_spin_orbit_eV": 5.44}, "ground_state": {"method": "r²SCAN", "program": "dft", "energy_above_hull_meV_per_atom": 19, "band_gap_eV": 4.92, "band_gap_with_spin_orbit_eV": 4.57, "magnetic_order": "none"}, "run_times": {"this_property": ["HSE06 single point with band energies, 3 runs (10 atoms, 3×3×3 k-mesh): from 10 s (bands at 1 k-point) to 14 s (bands at 4 k-points) on 16 vCPUs, summing to 36 s.", "HSE06+SOC single point with band energies (10 atoms, 3×3×3 k-mesh, bands at 3 k-points): 86 s on 16 vCPUs (AMD EPYC).", "Together these used 33 vCPU-minutes."]}}